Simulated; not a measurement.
{"formula": "Ca3Si2O6(OH)2·2H2O", "space_group": "Cc", "property": "electronic permittivity and Born charges", "method": {"name": "HSE06 perturbation theory, with the ions held, on the structure from r²SCAN", "program": "dft", "known_error": "In our tests of HSE06 on 19 crystals without moments, the electronic permittivity was typically 2% from the measured one, and at worst 35% too low, but no tested crystal was molecular or hydrogen-bonded."}, "notes": ["The indices and the reflectance, at normal incidence, hold well below the gap and above the vibrations, and the polarisability is by Clausius and Mossotti's relation. A single permittivity is a mean over directions, and the single index and the reflectance follow from the mean electronic permittivity. The principal indices are listed lowest first, and the birefringence is their spread.", "Tensors have x along a and y in the plane of a and b, and a Born tensor is that of the atom at its site's listed position, with a row for each direction of the field. An element's sites are numbered in the structure's order.", "The structure's stability wasn't tested in HSE06.", "The remaining notes are on the crystal's structure and ground state.", "The gap in r²SCAN is typically 20 to 30% too narrow, by our tests."], "structure": {"cell": {"a": 16.212, "b": 5.627, "c": 11.612, "beta": 126.37}, "sites": [["Ca", "4a", 0, 0.2004, 0], ["Ca", "4a", 0.1187, 0.2195, 0.8212], ["Ca", "4a", 0.1836, 0.2878, 0.5786], ["H", "4a", 0.2979, 0.3002, 0.1577], ["H", "4a", 0.3233, 0.1554, 0.5223], ["H", "4a", 0.3267, 0.3665, 0.054], ["H", "4a", 0.3496, 0.0225, 0.7887], ["H", "4a", 0.4063, 0.262, 0.9522], ["H", "4a", 0.4375, 0.112, 0.0852], ["Si", "4a", 0.2222, 0.2314, 0.2888], ["Si", "4a", 0.4738, 0.1974, 0.7893], ["O", "4a", 0.0345, 0.0597, 0.3691], ["O", "4a", 0.0439, 0.4772, 0.8938], ["O", "4a", 0.1499, 0.0151, 0.1834], ["O", "4a", 0.1623, 0.4801, 0.2268], ["O", "4a", 0.2459, 0.1555, 0.4454], ["O", "4a", 0.2678, 0.3591, 0.0575], ["O", "4a", 0.3308, 0.2315, 0.3107], ["O", "4a", 0.3644, 0.1945, 0.7764], ["O", "4a", 0.4368, 0.2813, 0.0546], ["O", "4a", 0.4414, 0.159, 0.6293]], "relaxed_in": "r²SCAN", "starting_structure": "a calculated one from the Materials Project"}, "values": {"electronic_permittivity": 2.61, "refractive_index": 1.62, "principal_refractive_indices": [1.609, 1.612, 1.625], "birefringence": 0.016, "reflectance_below_the_gap": 0.055, "electronic_polarisability_Å3_per_formula_unit": 17.8, "electronic_permittivity_tensor": [[2.6, 0, -0.02], [0, 2.6, 0], [-0.02, 0, 2.63]], "born_charges_e": [{"site": "Ca1", "mean": 2.38, "tensor": [[2.4, -0.14, 0.06], [-0.14, 2.24, -0.03], [0, -0.06, 2.49]]}, {"site": "Ca2", "mean": 2.39, "tensor": [[2.41, -0.06, -0.21], [-0.01, 2.61, -0.03], [-0.13, 0.03, 2.16]]}, {"site": "Ca3", "mean": 2.34, "tensor": [[2.3, -0.02, 0.02], [-0.03, 2.28, -0.05], [-0.04, -0.02, 2.46]]}, {"site": "H1", "mean": 0.76, "tensor": [[0.45, 0.13, -0.48], [0.14, 0.45, -0.35], [-0.44, -0.34, 1.37]]}, {"site": "H2", "mean": 0.8, "tensor": [[0.95, -0.02, 0.65], [-0.05, 0.26, -0.05], [0.86, 0, 1.2]]}, {"site": "H3", "mean": 0.59, "tensor": [[1.01, -0.08, -0.07], [-0.15, 0.44, 0.03], [-0.05, 0.02, 0.31]]}, {"site": "H4", "mean": 0.78, "tensor": [[0.57, 0.73, -0.09], [0.49, 1.48, -0.19], [-0.02, -0.09, 0.3]]}, {"site": "H5", "mean": 0.6, "tensor": [[0.44, -0.04, -0.28], [-0.05, 0.34, 0.11], [-0.26, 0.07, 1.04]]}, {"site": "H6", "mean": 0.73, "tensor": [[0.37, 0.27, -0.08], [0.22, 1.36, -0.41], [-0.07, -0.48, 0.46]]}, {"site": "Si1", "mean": 2.93, "tensor": [[2.97, -0.01, 0.19], [-0.11, 2.92, -0.07], [0.05, -0.12, 2.89]]}, {"site": "Si2", "mean": 2.96, "tensor": [[2.88, 0.05, 0.05], [0.14, 2.85, 0.12], [-0.07, 0.08, 3.15]]}, {"site": "O1", "mean": -1.84, "tensor": [[-1.61, 0.2, -0.02], [0.21, -2.24, 0.33], [0.01, 0.29, -1.67]]}, {"site": "O2", "mean": -1.85, "tensor": [[-1.64, 0.12, -0.08], [0.07, -2.08, 0.28], [-0.04, 0.3, -1.84]]}, {"site": "O3", "mean": -1.86, "tensor": [[-1.62, -0.1, -0.13], [-0.07, -2.1, -0.27], [-0.1, -0.28, -1.87]]}, {"site": "O4", "mean": -1.83, "tensor": [[-1.63, 0.27, 0.05], [0.28, -2.27, 0.21], [0.06, 0.22, -1.59]]}, {"site": "O5", "mean": -1.67, "tensor": [[-1.66, -0.06, -0.06], [-0.01, -1.09, 0.06], [-0.07, 0.11, -2.27]]}, {"site": "O6", "mean": -1.31, "tensor": [[-1.28, -0.01, 0.31], [0.09, -1.09, 0.1], [0.2, 0.12, -1.56]]}, {"site": "O7", "mean": -1.9, "tensor": [[-2.24, 0.24, -0.11], [0.13, -1.68, 0.02], [-0.07, 0.06, -1.79]]}, {"site": "O8", "mean": -1.7, "tensor": [[-2.05, -0.39, -0.01], [-0.28, -1.61, 0.09], [-0.02, 0, -1.45]]}, {"site": "O9", "mean": -1.36, "tensor": [[-1.26, -0.11, 0.16], [-0.1, -1.48, 0.2], [0.16, 0.3, -1.35]]}, {"site": "O10", "mean": -1.93, "tensor": [[-1.76, 0.05, 0.14], [0.03, -1.59, -0.16], [0.08, -0.23, -2.43]]}]}, "measured": ["Measured: refractive index 1.62 (afwillite, powder, mean index).", "Measured: refractive index 1.62 (afwillite, at 589 nm)."], "ground_state": {"method": "r²SCAN", "program": "dft", "energy_above_hull_meV_per_atom": 0, "magnetic_order": "none"}, "run_times": {"this_property": ["HSE06 single point (42 atoms, 12 k-points): 44 s on 16 vCPUs (Intel Xeon).", "HSE06 DFPT permittivity and Born charges with their ground state (42 atoms, 12 k-points, further k-points of its own for the field's response): 69 s on 32 vCPUs (Intel Xeon).", "Together these used 49 vCPU-minutes."]}}